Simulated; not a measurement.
{"formula": "HfTi6Nb", "space_group": "Amm2", "property": "electric field gradients and quadrupole couplings", "method": {"name": "r²SCAN", "program": "dft", "known_error": "In our tests on 74 crystals, none a known magnet or with a U, 83 quadrupole couplings lay typically 10% from the measured ones, but small ones can be far off, and in four salts with nearly degenerate d orbitals Fe's Mössbauer splittings were mostly 1.6 to 3 times too large."}, "notes": ["The gradients are for atoms at rest. Vzz is the tensor's principal value of largest size. A coupling is the size of eQVzz/h, for the isotope's tabulated quadrupole moment Q (Stone, IAEA, INDC(NDS)-0833, 2021). A site's number counts its element's sites in the structure's order.", "Spin–orbit coupling is left out, which can move the gradients at and beside Hf. In our tests it moved some heavy elements' by next to nothing, and Bi's in Bi₂Se₃ by over half.", "The gradients are those of the magnetic state, whose order, uneven filling of the orbitals or slight distortion can give a site a gradient or an asymmetry that the structure's symmetry forbids. Where it makes a site's atoms differ, the largest is given. An NQR line leaves out the hyperfine field of that order, which would split it.", "The remaining notes are on the crystal's structure and ground state.", "A non-collinear magnetic order, of which none was calculated, may be lower.", "r²SCAN can give a metal moments that are too large, or that the real one lacks, and can choose the wrong order."], "structure": {"cell": {"a": 4.499, "b": 7.16, "c": 8.959}, "sites": [["Hf", "2a", 0, 0, 0], ["Ti", "2b", 0.5, 0, 0.2222], ["Ti", "2b", 0.5, 0, 0.7698], ["Ti", "4d", 0, 0.2168, 0.2763], ["Ti", "4e", 0.5, 0.216, 0.4992], ["Nb", "2a", 0, 0, 0.5557]], "relaxed_in": "r²SCAN", "starting_structure": "a calculated one from the Alexandria database"}, "values": {"sites": {"Hf": {"Vzz_1e21_V_per_m2": 6.12, "asymmetry": 0.18, "isotope": "177Hf", "quadrupole_coupling_size_MHz": 499, "highest_NQR_line_MHz": 107}, "Ti1": {"Vzz_1e21_V_per_m2": 0.42, "asymmetry": 0.46, "isotope": "49Ti", "quadrupole_coupling_size_MHz": 2.51, "highest_NQR_line_MHz": 0.526}, "Ti2": {"Vzz_1e21_V_per_m2": -1.14, "asymmetry": 0.73, "isotope": "49Ti", "quadrupole_coupling_size_MHz": 6.79, "highest_NQR_line_MHz": 1.37}, "Ti3": {"Vzz_1e21_V_per_m2": 0.97, "asymmetry": 0.79, "isotope": "49Ti", "quadrupole_coupling_size_MHz": 5.78, "highest_NQR_line_MHz": 1.16}, "Ti4": {"Vzz_1e21_V_per_m2": 1.55, "asymmetry": 0.36, "isotope": "49Ti", "quadrupole_coupling_size_MHz": 9.25, "highest_NQR_line_MHz": 1.96}, "Nb": {"Vzz_1e21_V_per_m2": -1.83, "asymmetry": 0.61, "Vzz_axis": "along c", "isotope": "93Nb", "quadrupole_coupling_size_MHz": 14.2, "highest_NQR_line_MHz": 2.29}}}, "ground_state": {"method": "r²SCAN", "program": "dft", "energy_above_hull_meV_per_atom": 80, "magnetic_order": "antiferromagnetic"}, "notes_on_the_results": {"notes": ["By Löwdin's projections, Nb's d orbitals hold 4.71 electrons, and dxy + dx²−y² − (dxz + dyz)/2 − dz² is +0.09, with z along the axis of Vzz. These counts move charge from anions to cations, so they compare only between sites with like neighbours, and to about 0.03 electron. A positive imbalance makes Vzz more positive, but uneven p orbitals, which aren't counted, often outweigh it.", "At Hf, Ti1, Ti2, Ti3 and Ti4, a coarser mesh of k-points may change the gradient by up to a quarter, or by 0.04 × 10²¹ V/m² where it is small."]}, "run_times": {"this_property": ["r²SCAN single point with electric field gradients, 2 runs (16 atoms, spin-polarised): 2.1 min (320 k-points) and 3.0 min (600 k-points) on 16 vCPUs (AMD EPYC).", "r²SCAN single point (16 atoms, 324 k-points, spin-polarised): 2.8 min on 16 vCPUs (AMD EPYC).", "Together these used 2.1 vCPU-hours."]}}